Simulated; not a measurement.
{"formula": "C7H11N3O3", "space_group": "P-1", "property": "effective masses", "method": {"name": "r²SCAN+rVV10 without spin–orbit coupling or phonons, as the bare bands' conductivity masses, averaged over each edge's carriers at 300 K", "program": "The DFT code and BoltzTraP2 26.3.1"}, "notes": ["A carrier's mass is the harmonic mean over directions.", "The distance to the next band is the least at one k-point, among the states within 0.1 eV of the edge.", "A density-of-states mass gives the effective density of states at 300 K, and can lie under the conductivity mass where a band isn't parabolic.", "Values are capped at 50 mₑ. A heavier mass is only rough, and the interpolation's noise can make it far too light.", "Coordinates of k are in the reciprocal axes of the conventional cell.", "The remaining notes are on the crystal's structure and ground state.", "In a crystal of molecules, the gap in r²SCAN+rVV10 was typically 35 to 45% narrower than by G₀W₀ in our tests."], "structure": {"cell": {"a": 6.432, "b": 7.66, "c": 9.589, "alpha": 105.45, "beta": 105.65, "gamma": 104.64}, "sites": [["C", "2i", 0.0636, 0.1972, 0.2388], ["C", "2i", 0.1009, 0.1829, 0.3801], ["C", "2i", 0.2224, 0.5399, 0.346], ["C", "2i", 0.2515, 0.3814, 0.6631], ["C", "2i", 0.264, 0.5322, 0.4919], ["C", "2i", 0.3491, 0.5876, 0.736], ["C", "2i", 0.4332, 0.6954, 0.9051], ["H", "2i", 0.012, 0.9285, 0.8667], ["H", "2i", 0.0549, 0.0467, 0.3976], ["H", "2i", 0.0678, 0.265, 0.8435], ["H", "2i", 0.0818, 0.3715, 0.1095], ["H", "2i", 0.1821, 0.8063, 0.1501], ["H", "2i", 0.2683, 0.676, 0.3277], ["H", "2i", 0.3522, 0.6087, 0.9625], ["H", "2i", 0.4159, 0.1271, 0.7262], ["H", "2i", 0.3803, 0.2661, 0.0412], ["H", "2i", 0.473, 0.9353, 0.6862], ["H", "2i", 0.3969, 0.8297, 0.9285], ["O", "2i", 0.0185, 0.7312, 0.086], ["O", "2i", 0.2125, 0.2479, 0.7177], ["O", "2i", 0.4583, 0.9227, 0.2745], ["N", "2i", 0.1221, 0.3742, 0.2227], ["N", "2i", 0.1996, 0.3508, 0.5079], ["N", "2i", 0.3548, 0.6739, 0.6314]], "relaxed_in": "r²SCAN+rVV10", "starting_structure": "a measured one from the Crystallography Open Database"}, "values": {"electron_mass_mₑ": 12, "electron_masses_by_direction_mₑ": {"at 9° from a": 4.8, "at 23° from [110]": 32, "at 2° from the normal to the ab plane": "over 50"}, "electron_density_of_states_mass_mₑ": 12, "effective_density_of_conduction_states_at_300_K_per_cm3": 9.8e+20, "conduction_bottom_at": "zone-boundary point k = (0.5, 0, −0.5)", "distance_to_the_next_conduction_band_eV": 0.02, "hole_mass_mₑ": 15, "hole_masses_by_direction_mₑ": {"at 14° from [110]": 8.5, "at 4° from [1−10]": 18, "at 6° from the normal to the ab plane": 46}, "hole_density_of_states_mass_mₑ": 13, "effective_density_of_valence_states_at_300_K_per_cm3": 1.2e+21, "valence_top_at": "near k = (0.14, 0.19, −0.06)", "distance_to_the_next_valence_band_eV": 0.06}, "ground_state": {"method": "r²SCAN+rVV10", "program": "dft", "energy_above_hull_meV_per_atom": 167, "magnetic_order": "none"}, "notes_on_the_results": {"notes": ["Electrons, whose edge lies at the zone-boundary point k = (0.5, 0, −0.5): 4.78 mₑ at 9° from a, 31.6 at 23° from [110] and 200 at 2° from the normal to the ab plane, with a harmonic mean of 12.2. Their density-of-states mass, with all bands and valleys, is 11.5 mₑ. At the edge's own wavevector, the next band lies 0.11 eV higher. Among the states within 0.1 eV of the edge, that vertical distance falls to about 0.02 eV."], "on_the_method": {"known_error": "We have no test on crystals of molecules or on bands as narrow as its electrons' and holes', whose masses depend strongly on the functional, and whose real carriers often hop as small polarons."}}, "run_times": {"this_property": ["r²SCAN+rVV10 single point with band energies, 5 runs (48 atoms, 36 k-points): from 6 s (bands at 2 k-points) to 30 s (bands at 320 k-points) on 16 vCPUs (AMD EPYC), summing to 1.7 min.", "BoltzTraP2, band interpolation and Boltzmann transport (48 atoms, 4 bands, 337 irreducible k-points): 3 s on 4 vCPUs (AMD EPYC).", "Together these used 27 vCPU-minutes."]}}